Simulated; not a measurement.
{"material": "amorphous SiO₂/largely crystalline HfO₂ with an oxide layer of 50% In and 50% U", "family": "dipole layers between amorphous silica and largely crystalline hafnia", "design": {"dopant": "U", "codopant": "In", "share": 50}, "added_cations_1e14_per_cm2": {"In": 3.63, "U": 3.63}, "method": "Learned potentials made this structure. NEP89 quenched the two films, and PET-MAD relaxed them, and then, with every mass set to 25 u, melted the middle of the stack at 5000 K, held it at 3200 K for 4.5 ps, cooled it to 1400 K in 9 ps and then to 100 K, and relaxed it. r²SCAN at 500 eV (PAW, Γ point, dipole correction) then relaxed it for up to 12 steps, towards 0.12 eV/Å. Atoms tagged 0 stayed where the potentials put them, and those tagged 2 moved as one body. The undoped stacks' and crystalline oxides' values were calculated beforehand in the DFT code, with the same PAW files. A threshold shift is the vacuum step of a blank, which is the same stack with a layer of HfO₂, less this stack's.", "check_against_measurements": "This method missed its check: for six elements, differences between mean shifts were 0.32 V off, where 0.25 was allowed and predicting no change gives 0.44. That supports a large change's direction, and not its size. The other quantities are unchecked. No measured shift was compared for In. No measured shift was compared for U.", "limits": "There is no silicon channel, gate metal or fixed charge, and the layer was put at the interface by hand. The potentials have no explicit long-range electrostatics. PET-MAD's energies favour large dipoles more than r²SCAN's do, so it probably exaggerates differences between layers. The slab's free faces can set its gap. The melt's height is fixed by an assumed volume for each oxide, which the added thickness mostly repeats.", "note": "This is one small glass. Its step scatters from glass to glass by 0.6 to 1.2 V, depending on the layer, so only the mean of many is a prediction. A state's shares are as the DFT code divides it among the atoms, and another division would give other shares.", "zero_of_the_shifts": "The blank only adds HfO₂ to HfO₂, which should shift nothing, yet its vacuum step lies 0.26 ± 0.05 V from that of the stack with no layer, for an unknown cause. So the zero of these shifts is unsure by about that much, and those from the blank were mostly more negative than the measured ones. This layer's mean shift is negative from the blank and positive from the stack with no layer, so the calculation doesn't show which way it moves a threshold.", "threshold_shift_of_all_cells_V": {"mean": -0.14, "standard_error": 0.062, "cells": 125, "mean_from_the_stack_with_no_layer": 0.115}, "r2SCAN": {"vacuum_step_hafnia_less_silica_eV": -1.768, "slab_gap_eV": 1.724, "highest_filled_state_shares": {"O": 0.95, "Si": 0.03, "Hf": 0.0, "U": 0.01, "In": 0.01}, "lowest_empty_state_shares": {"O": 0.13, "Si": 0.0, "Hf": 0.01, "U": 0.86, "In": 0.0}, "threshold_shift_V": 0.218, "largest_force_left_eV_per_angstrom": 0.08, "dopants": {"In": {"effective_coordination_number": 4.84, "oxygen_bond_angstrom": 2.111, "share_of_its_oxygens_on_Si": 0.5, "share_of_its_oxygens_on_Hf": 0.45}, "U": {"effective_coordination_number": 4.82, "oxygen_bond_angstrom": 2.038, "share_of_its_oxygens_on_Si": 0.1, "share_of_its_oxygens_on_Hf": 0.7}}, "Si_O_Si_bridges": 42, "oxygens_on_one_Si": 12, "O_O_bonds": 0}, "structure_from_the_learned_potentials": {"cell_angstrom": [10.5, 10.5, 30.0], "elements": "O O Si O O O O O O O Si O O O Si Si O O Si Si O O Si Si O O Si O Si Si O Si Si Si Si Si O Si Si O Si O Si O O O O O Si O O O O O O Si O O O O O O O Si O O Si O O O O O Hf O O Hf O O O O O Hf Hf Hf O Hf O O O O Hf O O O Hf O O Hf Hf O O O O O O O Hf O O O Hf Hf Hf O O O O O O O O Hf O O O Hf Hf Hf O Hf O Hf O O Hf O O O O Hf Hf Hf O O U U In O O O O U O O O O O O U O O O O In O O In In O O", "tags": "01011101001011010000100101111100011100000000010100001111011111011111100021121221221111222221221111221121121221112112212122112112122221121122122111111111111111111111111111", "positions_angstrom": [[8.918, 8.432, 8.452], [5.5, 0.554, 13.842], [9.775, 1.052, 7.218], [7.712, 9.96, 10.243], [9.714, 8.367, 11.09], [5.564, 0.728, 11.192], [4.837, 8.443, 8.05], [10.419, 6.875, 13.34], [6.283, 1.078, 8.666], [0.777, 1.049, 6.631], [5.138, 5.714, 13.922], [5.702, 6.305, 5.622], [0.962, 10.431, 10.802], [5.079, 6.665, 10.077], [7.134, 6.383, 6.494], [3.685, 3.522, 15.271], [3.78, 4.45, 5.367], [2.109, 9.531, 5.506], [1.842, 8.138, 6.348], [5.511, 2.351, 8.02], [4.847, 0.889, 17.442], [2.535, 3.349, 7.32], [4.111, 5.93, 6.017], [8.101, 3.731, 10.528], [6.579, 3.515, 7.797], [5.148, 3.368, 16.039], [0.535, 1.249, 10.01], [3.146, 5.976, 11.753], [0.31, 7.466, 11.886], [8.473, 8.523, 10.049], [4.159, 5.885, 7.641], [8.142, 3.76, 7.52], [2.794, 3.078, 8.89], [10.404, 3.304, 12.315], [1.927, 5.193, 11.095], [1.653, 10.139, 12.234], [8.94, 2.442, 6.919], [2.239, 0.499, 6.204], [9.228, 8.556, 6.861], [8.087, 7.658, 6.092], [5.133, 6.892, 8.484], [8.111, 5.044, 6.494], [3.501, 2.99, 6.056], [4.367, 2.756, 9.089], [4.866, 2.257, 6.546], [10.422, 2.184, 11.141], [2.849, 6.98, 5.698], [6.81, 4.706, 10.676], [3.508, 9.333, 8.379], [3.264, 0.193, 7.485], [6.653, 6.576, 8.036], [2.259, 8.384, 7.916], [7.481, 7.331, 10.607], [1.271, 4.157, 12.146], [7.371, 10.14, 18.742], [4.76, 0.13, 12.451], [0.204, 7.961, 6.404], [2.346, 4.395, 9.734], [7.644, 2.174, 10.596], [5.746, 6.206, 12.477], [4.92, 8.992, 12.548], [3.975, 4.587, 14.07], [8.663, 4.085, 9.03], [6.829, 0.828, 10.192], [3.505, 9.406, 9.972], [9.066, 4.12, 11.786], [6.398, 6.208, 11.017], [1.869, 1.861, 9.358], [3.315, 2.114, 14.589], [9.102, 10.183, 6.609], [2.8, 1.732, 5.273], [9.939, 0.973, 8.838], [10.283, 8.113, 24.3], [1.465, 0.122, 21.153], [8.494, 5.293, 21.104], [6.783, 2.865, 24.302], [5.233, 5.765, 17.299], [1.536, 4.158, 24.674], [3.283, 1.39, 22.913], [10.116, 0.654, 19.254], [10.282, 9.364, 22.716], [3.283, 2.864, 24.3], [2.948, 9.399, 20.492], [10.444, 4.205, 20.61], [4.643, 8.187, 20.228], [1.331, 6.978, 18.695], [8.533, 1.719, 24.727], [3.283, 6.641, 22.915], [6.784, 6.64, 22.914], [8.532, 9.408, 24.674], [8.534, 5.528, 23.202], [3.039, 5.912, 19.072], [10.284, 6.642, 22.911], [1.532, 1.717, 24.725], [10.326, 9.59, 20.524], [1.493, 3.136, 19.892], [7.003, 7.595, 20.028], [3.35, 10.059, 17.279], [3.283, 8.114, 24.302], [5.033, 1.718, 24.726], [1.61, 5.299, 21.19], [9.781, 8.303, 18.921], [10.283, 1.391, 22.914], [4.37, 7.031, 14.489], [3.094, 0.464, 19.182], [5.034, 6.968, 24.726], [6.999, 4.678, 16.555], [6.782, 9.363, 22.718], [10.282, 4.115, 22.72], [2.596, 8.602, 18.46], [10.156, 6.567, 15.337], [6.734, 9.434, 20.578], [6.784, 8.113, 24.301], [8.481, 10.24, 21.141], [1.339, 8.136, 20.537], [5.029, 4.158, 24.675], [8.53, 4.16, 24.676], [5.06, 0.112, 20.944], [6.783, 1.391, 22.914], [7.472, 7.373, 17.475], [8.536, 6.967, 24.727], [5.033, 0.277, 23.201], [7.578, 2.694, 16.746], [1.861, 0.935, 16.747], [3.283, 4.114, 22.716], [4.819, 1.611, 19.411], [6.831, 3.909, 20.515], [1.532, 0.278, 23.199], [5.148, 5.417, 20.707], [5.033, 5.528, 23.202], [5.032, 9.408, 24.675], [8.532, 0.279, 23.201], [6.783, 4.113, 22.718], [1.675, 8.462, 12.149], [3.319, 4.304, 20.46], [1.531, 9.408, 24.672], [3.692, 3.164, 18.751], [8.866, 2.957, 20.199], [3.283, 9.362, 22.717], [10.283, 2.864, 24.302], [1.872, 2.63, 17.87], [1.532, 5.528, 23.202], [1.532, 6.968, 24.726], [9.472, 8.351, 15.704], [5.38, 8.784, 14.884], [5.055, 6.918, 18.764], [3.638, 7.874, 11.353], [6.96, 8.008, 14.54], [0.998, 6.75, 16.758], [10.388, 2.793, 13.832], [4.937, 8.499, 17.371], [8.776, 1.846, 18.358], [6.744, 2.189, 19.299], [10.367, 2.916, 17.708], [0.844, 0.002, 13.547], [8.819, 5.368, 16.095], [6.79, 10.134, 15.948], [9.157, 0.387, 16.844], [8.3, 9.123, 17.131], [3.665, 9.588, 15.297], [0.776, 6.336, 10.809], [10.386, 5.569, 19.134], [3.142, 0.321, 12.316], [5.942, 1.511, 15.726], [2.45, 3.791, 16.34], [6.429, 5.282, 14.769], [8.535, 6.471, 19.25], [1.347, 1.588, 14.68], [7.169, 4.88, 18.733], [4.953, 2.967, 20.923]]}, "structure_after_r2SCAN": {"cell_angstrom": [10.5, 10.5, 30.0], "elements": "O O Si O O O O O O O Si O O O Si Si O O Si Si O O Si Si O O Si O Si Si O Si Si Si Si Si O Si Si O Si O Si O O O O O Si O O O O O O Si O O O O O O O Si O O Si O O O O O Hf O O Hf O O O O O Hf Hf Hf O Hf O O O O Hf O O O Hf O O Hf Hf O O O O O O O Hf O O O Hf Hf Hf O O O O O O O O Hf O O O Hf Hf Hf O Hf O Hf O O Hf O O O O Hf Hf Hf O O U U In O O O O U O O O O O O U O O O O In O O In In O O", "tags": "01011101001011010000100101111100011100000000010100001111011111011111100021121221221111222221221111221121121221112112212122112112122221121122122111111111111111111111111111", "positions_angstrom": [[8.918, 8.432, 8.452], [5.421, 0.728, 13.705], [9.775, 1.052, 7.218], [7.712, 9.991, 10.247], [9.695, 8.401, 11.08], [5.522, 0.791, 11.102], [4.837, 8.443, 8.05], [10.419, 6.912, 13.279], [6.283, 1.078, 8.666], [0.777, 1.049, 6.631], [4.982, 5.871, 13.831], [5.702, 6.305, 5.622], [0.917, 10.435, 10.758], [5.05, 6.676, 10.063], [7.134, 6.383, 6.494], [3.537, 3.74, 15.299], [3.78, 4.45, 5.367], [2.109, 9.531, 5.506], [1.842, 8.138, 6.348], [5.511, 2.351, 8.02], [4.713, 1.187, 17.271], [2.535, 3.349, 7.32], [4.111, 5.93, 6.017], [8.061, 3.768, 10.51], [6.579, 3.515, 7.797], [4.99, 3.666, 16.108], [0.515, 1.279, 10.004], [3.12, 6.009, 11.755], [0.319, 7.515, 11.837], [8.464, 8.552, 10.033], [4.159, 5.885, 7.641], [8.142, 3.76, 7.52], [2.794, 3.078, 8.89], [10.365, 3.38, 12.259], [1.923, 5.23, 11.049], [1.614, 10.2, 12.191], [8.94, 2.442, 6.919], [2.239, 0.499, 6.204], [9.228, 8.556, 6.861], [8.087, 7.658, 6.092], [5.133, 6.892, 8.484], [8.111, 5.044, 6.494], [3.501, 2.99, 6.056], [4.367, 2.756, 9.089], [4.866, 2.257, 6.546], [10.398, 2.213, 11.136], [2.849, 6.98, 5.698], [6.768, 4.738, 10.682], [3.508, 9.333, 8.379], [3.264, 0.193, 7.485], [6.653, 6.576, 8.036], [2.259, 8.384, 7.916], [7.463, 7.363, 10.582], [1.248, 4.2, 12.089], [7.354, 10.73, 18.457], [4.682, 0.244, 12.342], [0.204, 7.961, 6.404], [2.368, 4.421, 9.712], [7.63, 2.207, 10.607], [5.659, 6.349, 12.416], [4.848, 9.115, 12.506], [3.816, 4.758, 14.059], [8.663, 4.085, 9.03], [6.835, 0.856, 10.177], [3.491, 9.425, 9.969], [9.038, 4.192, 11.74], [6.373, 6.252, 10.99], [1.862, 1.882, 9.379], [3.354, 2.259, 14.656], [9.102, 10.183, 6.609], [2.8, 1.732, 5.273], [9.939, 0.973, 8.838], [10.083, 8.76, 24.004], [1.277, 0.717, 20.868], [8.314, 5.865, 20.829], [6.582, 3.513, 24.006], [5.127, 6.234, 17.11], [1.335, 4.806, 24.378], [3.082, 2.037, 22.617], [10.099, 1.179, 18.952], [10.081, 10.012, 22.42], [3.083, 3.511, 24.004], [2.78, 10.004, 20.232], [10.232, 4.707, 20.338], [4.514, 8.802, 19.967], [1.183, 7.454, 18.627], [8.333, 2.367, 24.43], [3.082, 7.288, 22.618], [6.584, 7.287, 22.618], [8.331, 10.056, 24.378], [8.333, 6.175, 22.906], [2.947, 6.446, 18.85], [10.084, 7.29, 22.614], [1.332, 2.365, 24.428], [10.165, 10.132, 20.291], [1.317, 3.6, 19.821], [6.903, 8.216, 19.819], [3.144, 10.465, 17.02], [3.083, 8.762, 24.005], [4.832, 2.365, 24.43], [1.382, 5.929, 20.85], [9.689, 8.807, 18.721], [10.082, 2.039, 22.618], [4.26, 7.215, 14.391], [2.801, 1.108, 18.882], [4.833, 7.615, 24.43], [6.86, 5.017, 16.431], [6.582, 10.011, 22.422], [10.082, 4.762, 22.424], [2.371, 9.152, 18.299], [10.108, 6.836, 15.272], [6.553, 10.05, 20.282], [6.584, 8.76, 24.005], [8.308, 10.896, 20.836], [1.201, 8.712, 20.404], [4.828, 4.806, 24.379], [8.329, 4.807, 24.38], [4.844, 0.724, 20.633], [6.583, 2.038, 22.618], [7.356, 7.912, 17.252], [8.335, 7.615, 24.43], [4.832, 0.925, 22.905], [7.488, 3.042, 16.563], [1.58, 1.193, 16.571], [3.082, 4.762, 22.42], [4.604, 2.187, 19.111], [6.676, 4.416, 20.293], [1.331, 0.926, 22.903], [4.968, 6.01, 20.47], [4.832, 6.176, 22.906], [4.832, 10.056, 24.378], [8.331, 0.926, 22.905], [6.582, 4.76, 22.422], [1.662, 8.521, 12.14], [3.098, 4.842, 20.207], [1.331, 10.056, 24.376], [3.402, 3.677, 18.526], [8.636, 3.442, 20.041], [3.083, 10.01, 22.421], [10.083, 3.511, 24.006], [1.604, 2.819, 17.861], [1.332, 6.176, 22.906], [1.331, 7.615, 24.43], [9.397, 8.643, 15.452], [5.256, 8.986, 14.812], [4.952, 7.38, 18.605], [3.628, 7.9, 11.342], [6.819, 8.169, 14.492], [0.923, 7.186, 16.681], [10.317, 2.918, 13.789], [4.752, 8.872, 17.207], [8.578, 2.242, 18.181], [6.542, 2.731, 19.023], [10.137, 3.404, 17.639], [0.816, 0.114, 13.493], [8.678, 5.758, 16.057], [6.669, 10.457, 15.767], [9.099, 0.796, 16.562], [8.28, 9.575, 16.838], [3.522, 9.842, 15.121], [0.795, 6.397, 10.753], [10.183, 6.049, 18.862], [3.072, 0.456, 12.233], [5.715, 1.812, 15.498], [2.197, 3.918, 16.23], [6.298, 5.406, 14.623], [8.376, 7.023, 19.0], [1.324, 1.765, 14.542], [6.98, 5.426, 18.554], [4.769, 3.549, 20.64]]}, "run_times": ["melt and quench of 2 cells with the learned potential PET-MAD, 64 runs (170 atoms): 2,720 to 5,560 s each on 4 vCPUs (AMD EPYC, Intel Xeon).", "r²SCAN relaxation, 128 runs (170 atoms): 458 to 3,159 s each on 16 vCPUs (AMD EPYC, Intel Xeon).", "HSE06 single point, 4 runs (170 atoms): 828 to 1,350 s each on 16 vCPUs (AMD EPYC, Intel Xeon)."]}